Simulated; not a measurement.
{"formula": "Ca2AcSnN", "space_group": "P4/mmm", "property": "electric field gradients and quadrupole couplings", "method": {"name": "r²SCAN+rVV10", "program": "dft", "known_error": "In our tests on 74 crystals, 83 quadrupole couplings of various elements lay typically 10% from the measured ones, and within 25% four times in five, though small ones can be far off."}, "notes": ["The gradients are for atoms at rest. Vzz is the tensor's principal value of largest size. A coupling is the size of eQVzz/h, for the isotope's tabulated quadrupole moment Q (Stone, IAEA, INDC(NDS)-0833, 2021).", "Spin–orbit coupling is left out, which can move the gradients at and beside Sn. In our tests it moved some heavy elements' by next to nothing, and Bi's in Bi₂Se₃ by over half.", "We haven't compared a gradient at Ac with measurement, so the known error doesn't cover it."], "caution": "Some of these results are doubtful; see the notes after them.", "structure": {"cell": {"a": 4.954, "c": 5.228}, "sites": [["Ca", "2e", 0, 0.5, 0.5], ["Ac", "1a", 0, 0, 0], ["Sn", "1c", 0.5, 0.5, 0], ["N", "1b", 0, 0, 0.5]], "relaxed_in": "r²SCAN+rVV10", "starting_structure": "a calculated one from the Alexandria database"}, "values": {"sites": {"Ca": {"Vzz_1e21_V_per_m2": -7.5, "asymmetry": 0.04, "isotope": "43Ca", "quadrupole_coupling_size_MHz": 7.4, "highest_NQR_line_MHz": 1.58}, "Ac": {"Vzz_1e21_V_per_m2": -52.2, "asymmetry": 0.0}, "Sn": {"Vzz_1e21_V_per_m2": 4.8, "asymmetry": 0.0}, "N": {"Vzz_1e21_V_per_m2": -2.87, "asymmetry": 0.0, "Vzz_axis": "along c (towards a neighbouring Ac)", "isotope": "14N", "quadrupole_coupling_size_MHz": 1.42, "highest_NQR_line_MHz": 1.06}}}, "ground_state": {"method": "r²SCAN+rVV10", "program": "dft", "energy_above_hull_meV_per_atom": 0, "magnetic_order": "none"}, "notes_on_the_results": {"notes": ["By Löwdin's projections, N's p orbital along the axis of Vzz holds 1.46 electrons, and the two across it 1.39 each on average. These counts move charge from anions to cations, so they compare only between sites with like neighbours, and to about 0.03 electron. In our tests an imbalance of under 0.2 electron followed the gradient poorly.", "At Ca, Ac and Sn, a coarser mesh of k-points may change the gradient by up to a quarter, or by 0.04 × 10²¹ V/m² where it is small.", "The remaining notes are on the crystal's structure and ground state.", "The ground state's bands, in r²SCAN+rVV10, touch or overlap only slightly, and that functional can close a real gap."]}, "run_times": {"this_property": ["r²SCAN+rVV10 single point with electric field gradients (5 atoms, 3,136 k-points): 13 s on 16 vCPUs (Intel Xeon).", "r²SCAN+rVV10 single point with electric field gradients (5 atoms, 1,452 k-points): 29 s on 4 vCPUs (Intel Xeon).", "r²SCAN+rVV10 single point (5 atoms, 686 k-points): 25 s on 4 vCPUs (Intel Xeon).", "Together these used 7.1 vCPU-minutes."]}}